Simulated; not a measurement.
{"formula": "SrBeNpN3", "space_group": "P2_1/m", "property": "relaxed structure and formation energy", "method": {"name": "r²SCAN", "program": "dft", "known_error": "On compounds of Pa to Cm in our tests, with or without rVV10, it missed over 50 measured formation enthalpies by 0.07 to 0.08 eV per atom and 147 volumes by 2.2% on average."}, "notes": ["A learned potential took the relaxation's first steps, and DFT finished it. No distortion of lower symmetry was looked for, except any that an order of spins or orbitals brings, so the crystal may be unstable against one.", "The values with spin–orbit coupling rest on a further run, with no atom moved and the spins started along c. All the others leave it out. With Pa to Cm we haven't tested the coupling's effect on the formation energy against measurement, and it can differ much between functionals and between programs.", "The hull is built from a list of measured and predicted phases of these elements, in the same method. Most of those were relaxed by a learned potential and then loosely by DFT, which in a few left the potential's cell as it was.", "In our tests the cohesive energies of Th to Cm missed by up to 1 eV per atom.", "A label such as N1 counts that element's sites, in the structure's order.", "Our list of phases has no other structure of this formula, so none was compared.", "A partly filled 5f shell has several states in r²SCAN, and a calculation can end in one that is up to 0.1 eV per atom above the lowest, with another gap and another ranking of the magnetic orders.", "The moments on neptunium are the spins alone, without the orbital moment, which opposes the spin and is usually as large or larger. The real moments on neptunium, and their order, may be quite different, or they may vanish.", "Neptunium has no stable isotope, so this crystal is radioactive.", "With spin–orbit coupling a gap in r²SCAN is usually too narrow, so it needn't be nearer the real one than the gap without.", "r²SCAN can choose the wrong magnetic order, or give one to a crystal that really has none."], "caution": "Some of these results are doubtful; see the notes after them.", "values": {"formation_energy_eV_per_atom": -1.291, "energy_above_hull_meV_per_atom": null, "cohesive_energy_eV_per_atom": 5.34, "band_gap_eV": 0.93, "gap_is_direct": true, "least_direct_gap_eV": 0.93, "density_g_per_cm3": 7.19, "volume_Å3_per_atom": 14.47, "magnetic_order": "antiferromagnetic", "kind_of_order_is_decided_in_this_method": null, "net_moment_μB_per_formula_unit": 0.0, "formation_energy_with_spin_orbit_eV_per_atom": -1.314, "band_gap_with_spin_orbit_eV": 0.66, "dimensions_of_bonding": 3, "is_polar": false, "nearest_neighbours_Å": {"Be–N": 1.66, "Np–N": 2.09, "Sr–N": 2.65}, "neighbours": {"Sr": "7 N at 2.65 to 2.81 Å [1 more N at 3.41 Å]", "Be": "4 N (1 at 1.66, 1 at 1.68 and 2 at 1.97 Å, the nearest two 123° apart) [BeN₄ tetrahedron, uneven bonds, angles 102 to 123°]", "Np": "6 N at 2.09 to 2.40 Å, 2 Be at 2.77 Å and 4 Np (2 at 3.44 and 2 at 3.50 Å) [NpN₆ octahedron, uneven bonds, angles 78 to 109°]", "N1": "3 Be (1 at 1.68 and 2 at 1.97 Å), 1 Np at 2.16 Å and 2 Sr at 2.80 Å", "N2": "1 Be at 1.66 Å, 2 Np at 2.28 Å and 3 Sr (1 at 2.65 and 2 at 2.81 Å)", "N3": "3 Np (1 at 2.09 and 2 at 2.40 Å) and 2 Sr at 2.75 Å"}, "shortest_distances_of_other_pairs_Å": {"Be–Be": 2.29, "Sr–Be": 3.0, "Sr–Sr": 3.44, "Sr–Np": 3.66}, "lowest_mixture_of_other_formulas": null, "energy_above_that_mixture_meV_per_atom": null}, "structure": {"cell": {"a": 7.098, "b": 3.444, "c": 7.343, "beta": 104.66}, "sites": [["Sr", "2e", 0.2278, 0.25, 0.1873], ["Be", "2e", 0.6016, 0.25, 0.0649], ["Np", "2e", 0.1696, 0.25, 0.6753], ["N", "2e", 0.469, 0.25, 0.8407], ["N", "2e", 0.8434, 0.25, 0.1242], ["N", "2e", 0.8682, 0.25, 0.5592]], "relaxed_in": "r²SCAN", "before_relaxation": {"source": "a calculated one from the Alexandria database", "space_group": "P2_1/m", "cell": {"a": 7.143, "b": 3.4, "c": 7.319, "beta": 104.08}, "sites": [["Sr", "2e", 0.2326, 0.25, 0.1901], ["Be", "2e", 0.5987, 0.25, 0.0703], ["Np", "2e", 0.1725, 0.25, 0.6704], ["N", "2e", 0.4743, 0.25, 0.8417], ["N", "2e", 0.8446, 0.25, 0.1333], ["N", "2e", 0.856, 0.25, 0.545]]}}, "notes_on_the_results": {"notes": ["Through its 7 N, Sr shares faces with 2 Sr, edges with 2 Sr, 3 Be and 4 Np, and corners with 3 Be and 6 Np. Through its 4 N, Be shares edges with 3 Sr, 2 Be and 2 Np, and corners with 3 Sr, 2 Be (Be–N–Be 122°) and 1 Np. Through its 6 N, Np shares edges with 4 Sr, 2 Be and 4 Np, and corners with 6 Sr and 1 Be.", "The formation energy is relative to fcc Sr (ferromagnetic in r²SCAN, unlike the real metal; the moments lower that metal by about 8 meV per Sr atom), hcp Be, α-Np and N₂ molecules.", "Against the structure on which the magnetic orders were first compared, the lowest one's relaxation strains the crystal by up to 1.4% and shifts atoms by up to 0.10 Å.", "The band gap is direct, at Γ. r²SCAN puts the filled 5f levels of neptunium too high and the empty ones too low, so the real gap may be much wider than r²SCAN's.", "A run with spin–orbit coupling can settle in several states, so it was started both afresh and from the saved density of a run without the coupling. The start from the density gives the values with the coupling, since it ended 50 meV per Np atom below the fresh start, which had a gap of 0.28 eV. These starts can't rule out a still lower state. Each run that read the density was on the DFT code, and its time includes a repeat of the run that saved it.", "The runs that ranked the magnetic orders may have filled the f orbitals differently. Another order may be as low or lower, so the one that is given isn't established."]}, "run_times": {"relaxation_and_ground_state": ["The learned potential PET-OMat, first guess at the structure, which DFT may not use (12 atoms): 7 s on 4 vCPUs (AMD EPYC).", "r²SCAN single point, 2 runs (12 atoms): 36 s (192 k-points, light settings) and 42 s (60 k-points, spin-polarised) on 4 vCPUs (Intel Xeon).", "r²SCAN single point, 32 runs (spin-polarised): from 12 s (12 atoms, 192 k-points, light settings) to 2.1 min (24 atoms, 96 k-points, light settings) on 16 vCPUs, summing to 24 min.", "r²SCAN single point (48 atoms, 160 k-points, spin-polarised): 17 min on 32 vCPUs (Intel Xeon).", "r²SCAN relaxation, 4 runs (spin-polarised): from 3.3 min (12 atoms, 240 k-points, 8 steps) to 18 min (48 atoms, 72 k-points, 12 steps) on 16 vCPUs (Intel Xeon), summing to 29 min.", "r²SCAN single point with band energies, 2 runs (12 atoms, 640 k-points, spin-polarised): 70 s (bands at 5 k-points) and 87 s (bands at 211 k-points) on 16 vCPUs (AMD EPYC).", "r²SCAN single point with band energies (12 atoms, 72 k-points, bands at 14 k-points, spin-polarised): 2.3 min on 4 vCPUs (Intel Xeon).", "r²SCAN+SOC single point with band energies, 2 runs (12 atoms, 72 k-points): 1.8 min (bands at 14 k-points) and 2.5 min (with a search for the band edges over many further k-points) on 16 vCPUs.", "r²SCAN+SOC single point with band energies, 2 runs (12 atoms, 72 k-points): 7.3 min (bands at 14 k-points) and 39 min (with a search for the band edges over many further k-points) on 4 vCPUs (Intel Xeon).", "Together these used 29 vCPU-hours."]}}